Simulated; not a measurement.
{"formula": "AgSO3F", "space_group": "C2/m", "property": "Bader charges", "method": {"name": "r²SCAN+rVV10, with Bader's analysis of the density", "program": "our DFT code", "known_error": "In our tests on over 100 crystals, our DFT code's and VASP's mean charges of an element differed by 0.01 e in the median, and by about 0.3 e at most, in perchlorates, where our DFT code's match a calculation with all the electrons."}, "notes": ["A Bader charge is not an oxidation state: in a salt it's usually smaller, and in an alloy it also counts how the atoms share the space.", "Our own script averages the atoms' charges, and gives any maximum of the density on a bond between two like atoms of a non-metal or metalloid to those atoms.", "The remaining notes are on the crystal's structure and ground state.", "r²SCAN+rVV10 puts Cu's and Ag's filled d levels too high, so such a compound's gap is typically 0.8 to 1.5 eV too narrow, and can close."], "values": {"mean_charges_e": {"Ag": 0.81, "S": 4.04, "O": -1.37, "F": -0.74}, "mean_basin_volumes_Å3": {"Ag": 20.2, "S": 3.6, "O": 14.9, "F": 13.1}}, "structure": {"cell": {"a": 9.237, "b": 7.799, "c": 4.599, "beta": 99.46}, "sites": [["Ag", "4g", 0, 0.2517, 0], ["S", "4i", 0.273, 0, 0.3669], ["O", "4i", 0.116, 0, 0.2631], ["O", "8j", 0.1532, 0.3425, 0.6859], ["F", "4i", 0.2843, 0, 0.7172]], "relaxed_in": "r²SCAN+rVV10", "starting_structure": "a calculated one from the Open Quantum Materials Database"}, "ground_state": {"method": "r²SCAN+rVV10", "program": "our DFT code", "energy_above_hull_meV_per_atom": 20, "magnetic_order": "none"}, "notes_on_the_results": {"notes": ["The remaining notes are on the crystal's structure and ground state.", "The crystal lies 20 meV per atom above another structure of this formula, one from the Materials Project in space group P2_1."]}, "run_times": {"this_property": ["Our DFT code, r²SCAN+rVV10 single point with Bader charges (12 atoms, 252 k-points): 10 s on 16 vCPUs (AMD EPYC)."]}}